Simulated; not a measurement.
{"material": "amorphous Zr₄₃Si₂₉Y₂₈ oxide", "nominal_atomic_percent": {"O": 65.03, "Si": 10.14, "Y": 9.79, "Zr": 15.03}, "how_its_cells_were_made": "The learned potential PET-MAD-S 1.6 cooled 6 melts of about 101 atoms (starting temperature 3900 to 4400 K) at 86 to 98 K/ps, with its pressure corrected to DFT's, to 45% of their starting temperature, and then to 300 K in a few ps. VASP, in r²SCAN+rVV10 without spin, then relaxed each glass's atoms and volume at 0 K. Springs kept the hot anions from pairing. So fast a quench leaves more disorder than a real glass has, and the composition may really crystallise or unmix.", "cells": 6, "density": {"method": "The volume that VASP's r²SCAN+rVV10 gave after the learned potential's quench.", "known_error": "It was 4% from the measured density (root mean square) in 45 oxide glasses and dense films.", "g_per_cm3": 4.53}, "thermal_conductivity": {"method": "Calculated by the harmonic theory of Allen and Feldman, in r²SCAN+rVV10 without spin, by our plane-wave PAW DFT code. That relaxed each cell's atoms again at its volume, to 0.003 eV/Å, and found its force constants by perturbation theory, at 500 eV and Γ. They were interpolated to 4×4×4 wavevectors, with the long-ranged forces of the Born charges. A mode's diffusivity sums its couplings to the others by the heat flux, and we gave that sum's delta function a Gaussian's standard deviation of 1.1 to 1.2 meV, which is four spacings of the lower half of the modes. The modes have Bose–Einstein statistics, and the structure is frozen at every temperature. Anharmonicity, the long free paths of sound waves, any electrons' heat and a film's interfaces are left out.", "known_error": "It usually reads low, and it failed its check on films. For about 55 bulk oxide glasses at room temperature, it gave a median 0.8 of the measured value, and 0.65 to 1.1 for eight in ten. About a quarter of those were measured as diffusivities, which we multiplied by our own heat capacities. For 19 oxide and nitride films the median was 0.8 too, but that range was 0.5 to 1.6, and it predicted the changes between one laboratory's films no better than assuming none. In–Zn and In–Ga–Zn oxides read 0.45 to 0.75, and no oxide of Hf or Zr could be checked. Other temperatures are nearly unchecked, and the cold values can be much lower still, as Si₃N₄'s was at 100 K.", "numerical_tests": "In tests on three to fourteen oxide cells each, other k-points, a higher cutoff or HSE06 moved the value at 300 K by under 2%. Twice the atoms moved Al₂O₃'s by 2%, and SiO₂'s by −1 ± 8%. VASP's force constants, with our own sum, agreed within 3% in two cells.", "at_300_k_w_per_m_k": 0.851, "its_standard_error_over_the_cells": 0.01, "by_cell_at_300_k_w_per_m_k": {"1": 0.849, "2": 0.893, "3": 0.798, "4": 0.83, "5": 0.871, "6": 0.862}, "thermal_diffusivity_at_300_k_mm2_per_s": 0.375, "by_temperature_w_per_m_k": {"100 K": 0.437, "150 K": 0.602, "200 K": 0.716, "250 K": 0.795, "300 K": 0.851, "400 K": 0.921, "500 K": 0.96, "600 K": 0.985}}, "minimum_thermal_conductivity": {"method": "Cahill and Pohl's formula, for comparison, with the speeds of sound from Voigt's averages of VASP's r²SCAN+rVV10 elastic constants. For those a learned potential proposed how the ions follow a strain.", "known_error": "For about 75 oxides and nitrides, the value at 300 K was a median 1.0 times the measured one, and 0.7 to 1.6 for eight in ten. Such cells' Young's moduli average about a fifth under the measured ones, so the speeds are probably a tenth low.", "longitudinal_and_transverse_speeds_km_per_s": [5.84, 3.07], "at_300_k_w_per_m_k": 1.0, "at_high_temperature_w_per_m_k": 1.2}, "thermodynamics": {"method": "Our harmonic sums over the same r²SCAN+rVV10 modes of our DFT code, at constant volume.", "known_error": "They weren't checked against measurements. They leave out anharmonicity, expansion, the glass transition and the configurational entropy.", "heat_capacity_j_per_g_k": {"100 K": 0.197, "150 K": 0.305, "200 K": 0.389, "250 K": 0.453, "300 K": 0.501, "400 K": 0.566, "500 K": 0.605, "600 K": 0.629}, "vibrational_entropy_at_300_k_j_per_k_and_mole_of_atoms": 18.1, "zero_point_energy_mev_per_atom": 76.8}, "vibrations": {"method": "Our sums over the same harmonic r²SCAN+rVV10 modes and Allen–Feldman diffusivities of our DFT code, with the cells pooled. A participation ratio is 1 where all atoms share a mode's energy equally.", "known_error": "They weren't checked against measurements. In four cells of various glasses, VASP's wavenumbers agreed within about 5 cm⁻¹ (root mean square). So small a cell describes the lowest band poorly, and overstates a localised mode's participation ratio.", "columns": ["per cent of the modes", "their mean diffusivity in mm²/s", "per cent of the conductivity at 300 K", "their mean participation ratio at Γ", "per cent of the infrared intensity at Γ, by the Born charges of every cell"], "by_wavenumber_per_cm": {"0 to 100": [6.7, 0.743, 18.5, 0.28, 0.9], "100 to 200": [17.1, 0.486, 29.7, 0.35, 4.8], "200 to 300": [17.3, 0.356, 20.4, 0.43, 12.7], "300 to 400": [14.5, 0.278, 12.0, 0.39, 17.5], "400 to 500": [13.0, 0.271, 9.0, 0.35, 18.5], "500 to 600": [10.6, 0.277, 6.3, 0.32, 11.8], "600 to 700": [5.8, 0.238, 2.4, 0.22, 5.9], "700 to 800": [3.4, 0.118, 0.6, 0.1, 4.0], "800 to 900": [3.7, 0.09, 0.4, 0.08, 6.6], "900 to 1000": [4.7, 0.127, 0.5, 0.1, 9.5], "1000 to 1100": [2.8, 0.154, 0.3, 0.07, 7.1], "1100 to 1200": [0.3, 0.065, 0.0, 0.02, 0.6]}}, "dielectric_response": {"method": "Perturbation theory in r²SCAN+rVV10 by our DFT code, on a shifted 2×2×2 mesh, with the ions' part from the harmonic modes at Γ. One soft mode can dominate that part in a cell, so these are medians over every cell.", "known_error": "These weren't themselves checked against measurements. In 356 oxide cells both constants were a median 2% above those of a method in VASP, whose static constant erred by about 25% against measured oxides. That one was 1.6 to 1.8 times too high for five of nine films with much La or Zr, and only 0.4 to 0.6 of the four highest measured constants, those of Nb₂O₅, SrTa₂O₆, LaLuO₃ and a bismuth borate.", "electronic_dielectric_constant": 3.68, "static_dielectric_constant": 16.6, "mean_born_charges_e": {"O": -2.22, "Si": 3.44, "Y": 3.82, "Zr": 4.84}}, "run_times": ["r²SCAN+rVV10 relaxation, perturbation theory with a field and Allen–Feldman sums in our DFT code, 6 runs (100 to 103 atoms): 434 to 657 s each on 16 vCPUs (AMD EPYC)."]}